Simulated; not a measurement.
{"formula": "Ti3VPd", "space_group": "Ima2", "property": "Bader charges", "method": {"name": "r²SCAN, with Bader's analysis of the density", "program": "our DFT code", "known_error": "In our tests on over 100 crystals, our DFT code's and VASP's mean charges of an element differed by 0.01 e in the median, and by about 0.3 e at most, in perchlorates, where our DFT code's match a calculation with all the electrons."}, "notes": ["Sites are numbered by element in the order of the structure's list, and are given only where an element's atoms differ by 0.05 e or more.", "A Bader charge is not an oxidation state: in a salt it's usually smaller, and in an alloy it also counts how the atoms share the space.", "Our own script averages the atoms' charges, and gives any maximum of the density on a bond between two like atoms of a non-metal or metalloid to those atoms.", "Electrons between the atoms, as in an electride, count as an atom's unless the density has a maximum there.", "The remaining notes are on the crystal's structure and ground state.", "r²SCAN can give a metal moments that are too large, or that the real one lacks, and can choose the wrong order."], "structure": {"cell": {"a": 4.705, "b": 12.959, "c": 5.288}, "sites": [["Ti", "4b", 0.25, 0.0652, 0], ["Ti", "4b", 0.25, 0.1989, 0.4905], ["Ti", "4b", 0.25, 0.6648, 0.6913], ["V", "4a", 0, 0, 0.4692], ["Pd", "4b", 0.25, 0.6401, 0.2327]], "relaxed_in": "r²SCAN", "starting_structure": "a calculated one from the Alexandria database"}, "values": {"mean_charges_e": {"Ti": 0.85, "V": -0.31, "Pd": -2.25}, "charges_of_unlike_sites_e": {"Ti1": 0.92, "Ti2": 0.74, "Ti3": 0.9}, "mean_basin_volumes_Å3": {"Ti": 13.3, "V": 15.8, "Pd": 24.9}}, "ground_state": {"method": "r²SCAN", "program": "our DFT code", "energy_above_hull_meV_per_atom": 75, "magnetic_order": "ferrimagnetic"}, "run_times": {"this_property": ["Our DFT code, r²SCAN single point with Bader charges (10 atoms, 576 k-points, spin-polarised): 79 s on 16 vCPUs (Intel Xeon)."]}}